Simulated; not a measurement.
{"formula": "In2UBr4Cl2", "space_group": "C2/m", "property": "electric field gradients and quadrupole couplings", "method": {"name": "r²SCAN+U (U = 1 eV on uranium)", "program": "dft", "known_error": "In our tests on 74 crystals, none a known magnet or with a U, 83 quadrupole couplings lay typically 10% from the measured ones, but small ones can be far off, and in four salts with nearly degenerate d orbitals Fe's Mössbauer splittings were mostly 1.6 to 3 times too large."}, "notes": ["The gradients are for atoms at rest. Vzz is the tensor's principal value of largest size. A coupling is the size of eQVzz/h, for the isotope's tabulated quadrupole moment Q (Stone, IAEA, INDC(NDS)-0833, 2021).", "Spin–orbit coupling is left out, which can move the gradients at and beside In and U. In our tests it moved some heavy elements' by next to nothing, and Bi's in Bi₂Se₃ by over half.", "The gradients are those of the magnetic state, whose order, uneven filling of the orbitals or slight distortion can give a site a gradient or an asymmetry that the structure's symmetry forbids. Where it makes a site's atoms differ, the largest is given. An NQR line leaves out the hyperfine field of that order, which would split it.", "The remaining notes are on the crystal's structure and ground state.", "The ground state's moments on uranium are the spins alone, without the orbital moments that spin–orbit coupling brings. The real moments on uranium, and their order, may be quite different, or they may vanish.", "In our tests on UO₂, CeO₂ and CeF₃, the gap in r²SCAN+U was about 1 to 3 eV too narrow (against the measured gaps in Chen and Kaltsoyannis, J. Phys. Chem. C 126, 11426, 2022; Lukens et al., Chemical Science, 2023; and Itoh et al., Journal of Luminescence, 2009).", "With spin–orbit coupling a gap in r²SCAN+U is usually too narrow, so it needn't be nearer the real one than the gap without.", "r²SCAN+U can choose the wrong magnetic order, or give one to a crystal that really has none."], "caution": "The crystal's structure or ground state is in some doubt; see the notes after the results.", "structure": {"cell": {"a": 12.882, "b": 7.694, "c": 6.551, "beta": 99.12}, "sites": [["In", "4i", 0.2994, 0, 0.7582], ["U", "2a", 0, 0, 0], ["Br", "8j", 0.1115, 0.252, 0.8111], ["Cl", "4i", 0.1492, 0, 0.3153]], "relaxed_in": "r²SCAN+U (U = 1 eV on uranium)", "starting_structure": "a calculated one from the Alexandria database"}, "values": {"sites": {"In": {"Vzz_1e21_V_per_m2": -2.66, "asymmetry": 0.66, "isotope": "115In", "quadrupole_coupling_size_MHz": 49.7, "highest_NQR_line_MHz": 7.98}, "U": {"Vzz_1e21_V_per_m2": null}, "Br": {"Vzz_1e21_V_per_m2": -7.0, "asymmetry": 0.29, "isotope": "79Br", "quadrupole_coupling_size_MHz": 52.3, "highest_NQR_line_MHz": 26.5}, "Cl": {"Vzz_1e21_V_per_m2": 4.93, "asymmetry": 0.37, "Vzz_axis": "towards a neighbouring U", "isotope": "35Cl", "quadrupole_coupling_size_MHz": 9.74, "highest_NQR_line_MHz": 4.98}}}, "ground_state": {"method": "r²SCAN+U", "program": "dft", "energy_above_hull_meV_per_atom": 76, "magnetic_order": "ferromagnetic", "kind_of_order_is_decided_in_this_method": false}, "notes_on_the_results": {"notes": ["In 10²¹ V/m², Vzz comes out as −12.3 (asymmetry 0.35) at U. That isn't given as a value, since the f shell may be partly filled, and this calculation can't be relied on for which of its orbitals are filled.", "By Löwdin's projections, Cl's p orbital along the axis of Vzz holds 1.70 electrons, and the two across it 1.83 each on average. These counts move charge from anions to cations, so they compare only between sites with like neighbours, and to about 0.03 electron. In our tests an imbalance of under 0.2 electron followed the gradient poorly.", "The remaining notes are on the crystal's structure and ground state.", "The magnetic order is undecided, since the lowest states are too close to rank with confidence.", "The gap depends on the order: in r²SCAN+U and on the same k-points, another state, with opposed spins and no net moment, has a gap that is 0.09 eV wider.", "The electrons with a U may settle in several states, and this is the lowest that a search found in this cell."]}, "run_times": {"this_property": ["r²SCAN+U single point with electric field gradients (9 atoms, 144 k-points, spin-polarised): 30 s on 16 vCPUs (Intel Xeon).", "r²SCAN+U single point (9 atoms, 144 k-points, spin-polarised): 44 s on 16 vCPUs (Intel Xeon).", "Together these used 20 vCPU-minutes."]}}